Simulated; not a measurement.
{"step": "SiH2* → SiH* + H*", "face": "Mo(321)", "about": "Part of a network of reactions for the thermal atomic layer deposition of Mo on itself. The slab was cut from the crystal at rev-vdW-DF2's lattice (a = 3.149 Å), and is 8.2 Å thick, with its lowest 45% of atoms held. It has narrow (110) terraces, between close-packed steps. In rev-vdW-DF2's tests of this slab with Cl, CO and an adatom, a finer k-mesh than the energies' moved an energy of adsorption by up to 0.02 eV (0.9%), a wider cell (where the site was the same) by 0.010 eV (0.5%), and more held layers by 0.007 eV (0.4%), where the percentages are of those energies' mean size.", "method": "Plane-wave PAW DFT in our DFT code. rev-vdW-DF2 made the structures and vibrations, from starts that learned potentials proposed, and r²SCAN+rVV10, optB88-vdW and RPBE are single points on those structures. optB88-vdW is close kin to rev-vdW-DF2, so their agreement shows little, and RPBE has no dispersion, so it binds large fragments too weakly. A star marks what is adsorbed. Each fragment is alone in its cell on a clean face, where a film that grows is crowded and rough. Energies are electronic, with no zero-point energy unless they say so. The slab is Mo66, with its lowest 30 atoms held, in a cell of 1.11 nm² by 25 Å, with a dipole correction. Its k-mesh is 2×2 shifted for structures and 3×3 for energies, which are extrapolated from a Gaussian smearing of 0.2 eV. Each energy had a search for lower electronic states. rev-vdW-DF2's also tested for a magnet, and the other methods have spin only where it found one. Wavenumbers are with the slab held still, so by the reduced mass the stretch of a bond to one of its atoms is too low, by up to about half where that atom is much the lighter. Reactants and products are each at their lowest found, and apart, from runs that aren't among those timed here. Atoms count as bonded within 1.22 times the sum of their covalent radii plus 0.1 Å, and hollows of different stacking aren't told apart.", "search": "The learned potential PET-MAD began 18 scans and 40 guesses with the bonds half made, and refined the lowest, which it also tried at 24 other places. Another learned potential climbed from 32 copies of the lowest tops. DFT tried 2 of the lowest paths, and a lower one may exist. Moves between sites and conformers are taken to be faster than the step. One calculator jumped between all these structures, which is the likely cause of any warning on its trajectory's energy.", "known_errors": ["Against 15 barriers of small molecules on Ru, Rh, Ir and NiAl, derived from measurements (three are those of functionals that match molecular beams, one of them RPBE), the mean absolute error was 0.41 eV (46% of the mean size) in rev-vdW-DF2, 0.50 (55%) in r²SCAN+rVV10, 0.35 (39%) in optB88-vdW and 0.16 (18%) in RPBE. On average rev-vdW-DF2 put the 7 from the gas 0.56 eV (77%) too low, the 5 splittings on the surface 0.29 eV (31%) too low and the 3 recombinations 0.28 eV (22%) too high. In rev-vdW-DF2, 29 differences between them of over 0.2 eV (0.87 on average) were 58% off, and 86% had the right sign. So rev-vdW-DF2 missed our pass mark (0.2 eV and 25%, with differences under 50% off and 85% right in sign). RPBE met it. Trends between faces are barely tested. No measured case had a halogen, a precursor or a large ligand, or was on Mo or a silicide.", "A random 162 steps were searched again on PET-MAD alone, about three times as hard and from another seed. In rev-vdW-DF2 its top was over 0.1 eV lower (about 14% of a typical barrier) in 24, and that much higher in 11. Only 10 of the lower ones were converged saddles that lead to the products, and those were at most 0.5 eV lower.", "As a test of the program alone, VASP made r²SCAN+rVV10 single points on the same structures for 1099 steps of smaller fragments without spin. Its barriers differed from our DFT code's by a mean 0.004 eV (0.6% of their mean size), and by at most 0.03."], "outcome": "The top is a saddle that was converged on DFT's forces, with a negative curvature along its mode. DFT relaxations from its two sides gave the structures before and after it. Those could stop at 0.05 eV/Å, so either may be a shelf and no true minimum. The saddle's mode hardly changes the reacting Si–H distance, so it's mainly another motion, such as a turn, a slide or an approach to the slab.", "top_above_the_reactants_eV": {"r²SCAN+rVV10": 0.17, "optB88-vdW": 0.2, "RPBE": 0.23}, "reaction_energy_eV": {"rev-vdW-DF2": -0.53, "r²SCAN+rVV10": -0.58, "optB88-vdW": -0.51, "RPBE": -0.49, "range": "0.09 eV, 17% of their mean size (0.07 eV without RPBE)", "signs": "agree"}, "rates": {"about": "By transition-state theory, at kT/h over the highest in free energy of the top and the two sides, with no tunnelling, diffusion or count of equivalent paths. Where two fragments meet, a constant is per site, and is to be multiplied by both coverages. The adsorbate's atoms vibrate harmonically on a rigid slab, with imaginary modes and those under 50 cm⁻¹ raised to that, which understates the entropy of what is loosely bound.", "°C": [200, 300, 400], "forward": {"rev-vdW-DF2_zero_point_change_to_the_top_eV": -0.04, "rev-vdW-DF2_prefactor_over_the_top_at_300_°C_per_s": "5.9e+12", "log10_rate_constant_per_s": {"rev-vdW-DF2": [11.2, 11.5, 11.7], "r²SCAN+rVV10": [11.3, 11.6, 11.8], "optB88-vdW": [10.9, 11.3, 11.5], "RPBE": [10.7, 11.1, 11.4], "range": [0.6, 0.5, 0.4], "range_without_RPBE": [0.4, 0.3, 0.3]}}, "backward": {"rev-vdW-DF2_zero_point_change_to_the_top_eV": -0.01, "rev-vdW-DF2_prefactor_over_the_top_at_300_°C_per_s": "7.9e+12", "log10_rate_constant_per_s": {"rev-vdW-DF2": [5.4, 6.8, 7.7], "r²SCAN+rVV10": [5.0, 6.4, 7.4], "optB88-vdW": [5.4, 6.7, 7.7], "RPBE": [5.3, 6.7, 7.7], "range": [0.4, 0.4, 0.3], "range_without_RPBE": [0.4, 0.4, 0.3]}}}, "in_rev-vdW-DF2": {"apart": {"SiH2*": "Si to 6 Mo; H to 1 Mo", "H*": "H to 2 Mo", "SiH*": "Si to 5 Mo; H to 1 Mo"}, "along_the_path": {"before": {"eV_against_the_top_on_the_structures_mesh": -0.12, "parting_Si1–H2_Å": 1.51, "bonded": "Si to 6 Mo; H to 1 Mo"}, "top": {"eV_against_the_top_on_the_structures_mesh": 0.0, "parting_Si1–H2_Å": 1.54, "bonded": "Si to 5 Mo; H to 1 Mo"}, "after": {"eV_against_the_top_on_the_structures_mesh": -0.75, "parting_Si1–H2_Å": 3.37, "bonded": "Si to 6 Mo; H to 2 Mo; H to 1 Mo"}}, "at_the_top": {"bonds_to_the_slab_Å": {"Si1–Mo(s)": [2.47, 2.49, 2.63, 2.72, 3.15], "H3–Mo(s)": [1.88]}, "own_bonds_Å": {"Si1–H2": 1.54, "Si1–H3": 1.69}, "bader_charge_e": -0.53, "bader_charges_e": {"Si1": 0.62, "H2": -0.62, "H3": -0.53}, "work_function_eV": {"clean": 4.45, "with_it": 4.41}, "d_band_centre_of_the_bonded_atoms_when_clean_eV": -0.21, "largest_move_of_a_slab_atom_Å": 0.09, "wavenumbers_cm-1": "312i 158 260 302 335 515 1049 1396 1867", "structure_Å": "Si1 0.00 0.00 0.65; H2 -0.30 -0.83 1.91; H3 1.54 0.53 1.14; Mo(s) 0.92 -1.49 -1.43; Mo(s) -1.12 0.41 -1.51; Mo(s) -0.16 2.84 -0.70; Mo(s) 1.89 0.95 -0.66; Mo(s) -1.09 -2.32 0.05"}}, "run_times": ["a search for a fragment's poses with the learned potential PET-MAD (69 atoms): 189 s on 16 vCPUs (Intel Xeon).", "a search for a step's saddles with the learned potential PET-MAD (69 atoms): 436 s on 16 vCPUs (Intel Xeon).", "rev-vdW-DF2 search for a saddle and its ends in our DFT code, with the learned potential PET-MAD choosing the steps, 2 runs (69 atoms): 117 to 1,147 s each on 16 vCPUs (AMD EPYC, Intel Xeon).", "rev-vdW-DF2 relaxation of a slab in our DFT code (66 atoms): 29 s on 16 vCPUs (AMD EPYC).", "rev-vdW-DF2 single point on a slab in our DFT code, with a search for lower electronic states, 3 runs (66 to 69 atoms): 16 to 964 s each on 16 vCPUs (AMD EPYC, Intel Xeon).", "r²SCAN+rVV10 single point on a slab in our DFT code, with a search for lower electronic states, 2 runs (66 to 69 atoms): 117 to 219 s each on 16 vCPUs (AMD EPYC, Intel Xeon).", "optB88-vdW single point on a slab in our DFT code, with a search for lower electronic states, 2 runs (66 to 69 atoms): 36 to 58 s each on 16 vCPUs (AMD EPYC).", "RPBE single point on a slab in our DFT code, with a search for lower electronic states, 2 runs (66 to 69 atoms): 34 to 101 s each on 16 vCPUs (AMD EPYC, Intel Xeon).", "searches for saddles and their ends with a learned potential, and not DFT (69 atoms): 17 s on one shared H100.", "rev-vdW-DF2 force constants of an adsorbate by finite differences in our DFT code (69 atoms): 472 s on 16 vCPUs (Intel Xeon)."]}